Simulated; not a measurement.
{"formula": "C12H10Cu3I3N6", "space_group": "P-1", "property": "relaxed structure and formation energy", "method": {"name": "r²SCAN+rVV10", "program": "dft", "known_error": "On molecular and organic crystals with hydrogen in our tests, none with a Hubbard U, it put 14 formation energies 0.1 eV per atom below their measured enthalpies, and made volumes 5% too small, on average. Its competing phases and elements may have used any of our builds. Put on one zero, their energies agreed within 0.13 meV per atom in nine of ten, but about one magnetic run in fifty ended in another state."}, "notes": ["The values with spin–orbit coupling rest on a further run, with no atom moved. All the others leave it out.", "The hull is built from a list of measured and predicted phases of these elements, in the same method. Most of those were relaxed by a learned potential and then loosely by DFT, which in a few left the potential's cell as it was.", "In our tests the cohesive energies of 22 transition metals missed by 0.4 eV per atom on average, and a compound carries its elements' errors in proportion.", "The formation energy leaves out zero-point energy, which matters with so much hydrogen, and in our tests those of compounds rich in N–H bonds lay 0.06 to 0.19 eV per atom below their measured enthalpies.", "An organic compound can lie far above the hull and still keep, since its bonds change only over high barriers.", "The groups are judged by their atoms' distances, and leave out bonds to metals.", "A label such as Cu1 counts that element's sites, in the structure's order.", "The formation energy is relative to fcc Cu, graphite, N₂ molecules, H₂ molecules and solid I₂.", "Our list of phases has no other structure of this formula, so none was compared.", "r²SCAN binds monovalent Cu in halides too weakly against divalent Cu and the metal, by 0.3 to 0.5 eV for each Cu atom in our tests against measurement. So it makes the real CuCl, CuBr and CuI unstable, and halides with less Cu too stable.", "r²SCAN+rVV10 puts Cu's and Ag's filled d levels too high, so such a compound's gap is typically 0.6 to 1.1 eV too narrow, and can close."], "structure": {"cell": {"a": 7.328, "b": 7.7, "c": 15.88, "alpha": 78.82, "beta": 88.84, "gamma": 89.67}, "sites": [["Cu", "2i", 0.1648, 0.2715, 0.1752], ["Cu", "2i", 0.1799, 0.4272, 0.3751], ["Cu", "2i", 0.2661, 0.9914, 0.2706], ["C", "2i", 0.1305, 0.3803, 0.7115], ["C", "2i", 0.155, 0.4891, 0.8281], ["C", "2i", 0.1586, 0.2776, 0.6446], ["C", "2i", 0.1624, 0.3699, 0.56], ["C", "2i", 0.1758, 0.0937, 0.6599], ["C", "2i", 0.1939, 0.3962, 0.9855], ["C", "2i", 0.1949, 0.0113, 0.59], ["C", "2i", 0.1962, 0.1127, 0.508], ["C", "2i", 0.2153, 0.5224, 0.9105], ["C", "2i", 0.2908, 0.6861, 0.9151], ["C", "2i", 0.321, 0.5817, 0.0656], ["C", "2i", 0.3473, 0.7143, 0.9939], ["N", "2i", 0.015, 0.5145, 0.7068], ["N", "2i", 0.0298, 0.5827, 0.7804], ["N", "2i", 0.1802, 0.2903, 0.4925], ["N", "2i", 0.2197, 0.3609, 0.7874], ["N", "2i", 0.2431, 0.426, 0.0622], ["N", "2i", 0.3565, 0.2408, 0.8193], ["H", "2i", 0.1323, 0.2684, 0.9849], ["H", "2i", 0.1547, 0.5134, 0.5459], ["H", "2i", 0.1709, 0.0161, 0.7245], ["H", "2i", 0.2086, 0.8689, 0.5986], ["H", "2i", 0.212, 0.0519, 0.4522], ["H", "2i", 0.3084, 0.7854, 0.8572], ["H", "2i", 0.2961, 0.1202, 0.8385], ["H", "2i", 0.3631, 0.5996, 0.1284], ["H", "2i", 0.4109, 0.8371, 1.0008], ["H", "2i", 0.448, 0.2349, 0.7703], ["I", "2i", 0.1049, 0.9666, 0.133], ["I", "2i", 0.3415, 0.7308, 0.3868], ["I", "2i", 0.4312, 0.2758, 0.287]], "relaxed_in": "r²SCAN+rVV10", "before_relaxation": {"source": "a measured one from the Crystallography Open Database", "space_group": "P-1", "cell": {"a": 7.531, "b": 7.833, "c": 16.04, "alpha": 80.27, "beta": 89.86, "gamma": 89.41}, "sites": [["Cu", "2i", 0.1649, 0.2734, 0.1728], ["Cu", "2i", 0.196, 0.4359, 0.3721], ["Cu", "2i", 0.2695, 0.9855, 0.2709], ["C", "2i", 0.1288, 0.3845, 0.7085], ["C", "2i", 0.1538, 0.4867, 0.8272], ["C", "2i", 0.1584, 0.2848, 0.6401], ["C", "2i", 0.1667, 0.3762, 0.5577], ["C", "2i", 0.176, 0.104, 0.6529], ["C", "2i", 0.1915, 0.3957, 0.9831], ["C", "2i", 0.2002, 0.0262, 0.5838], ["C", "2i", 0.2043, 0.1244, 0.504], ["C", "2i", 0.2143, 0.5178, 0.9101], ["C", "2i", 0.2884, 0.678, 0.9164], ["C", "2i", 0.3124, 0.5796, 0.0651], ["C", "2i", 0.3399, 0.7067, 0.9956], ["N", "2i", 0.0115, 0.5095, 0.7075], ["N", "2i", 0.0267, 0.5742, 0.7823], ["N", "2i", 0.1884, 0.2979, 0.4901], ["N", "2i", 0.2202, 0.3656, 0.7835], ["N", "2i", 0.239, 0.4255, 0.0599], ["N", "2i", 0.3619, 0.2526, 0.8123], ["H", "2i", 0.129, 0.286, 0.977], ["H", "2i", 0.149, 0.504, 0.543], ["H", "2i", 0.166, 0.046, 0.709], ["H", "2i", 0.2, 0.927, 0.588], ["H", "2i", 0.208, 0.079, 0.45], ["H", "2i", 0.286, 0.777, 0.86], ["H", "2i", 0.322, 0.15, 0.827], ["H", "2i", 0.349, 0.595, 0.123], ["H", "2i", 0.381, 0.815, 0.997], ["H", "2i", 0.442, 0.253, 0.779], ["I", "2i", 0.0925, 0.9699, 0.1364], ["I", "2i", 0.3413, 0.737, 0.3879], ["I", "2i", 0.4321, 0.2723, 0.284]]}}, "values": {"formation_energy_eV_per_atom": 0.007, "energy_above_hull_meV_per_atom": 238, "cohesive_energy_eV_per_atom": 4.74, "band_gap_eV": 1.61, "gap_is_direct": false, "least_direct_gap_eV": 1.66, "density_g_per_cm3": 3.06, "volume_Å3_per_atom": 12.93, "magnetic_order": "none", "formation_energy_with_spin_orbit_eV_per_atom": 0.009, "band_gap_with_spin_orbit_eV": 1.59, "least_direct_gap_with_spin_orbit_eV": 1.64, "covalent_groups_of_non_metals_per_formula_unit": {"C12H10N6": 1}, "dimensions_of_bonding": 2, "is_polar": false, "nearest_neighbours_Å": {"N–H": 1.02, "C–H": 1.08, "C–N": 1.32, "C–C": 1.38, "Cu–N": 1.94, "Cu–Cu": 2.5, "Cu–I": 2.52}, "neighbours": {"Cu1": "2 N at 2.01 and 2.02 Å (103° apart), 1 Cu at 2.50 Å and 2 I at 2.60 and 2.67 Å [CuN₂I₂ tetrahedron, angles 102 to 124°]", "Cu2": "2 N at 1.94 and 1.96 Å (132° apart) and 2 I at 2.67 and 2.69 Å [CuN₂I₂ tetrahedron, angles 102 to 132°]", "Cu3": "1 Cu at 2.50 Å and 3 I (1 at 2.52, 1 at 2.54 and 1 at 2.57 Å) [CuI₃, with angles of 113, 122 and 124°]", "C1 and C2": "2 N at 1.32 to 1.37 Å and 1 C at 1.45 to 1.46 Å", "C3 and C9": "3 C at 1.39 to 1.46 Å", "C4, C6, C8 and C11": "1 H at 1.08 to 1.09 Å, 1 N at 1.34 to 1.35 Å and 1 C at 1.38 to 1.39 Å (N–C–C 122 to 123°)", "C5, C7, C10 and C12": "1 H at 1.08 Å and 2 C at 1.38 to 1.40 Å (C–C–C 118 to 119°)", "N1 and N2": "1 C at 1.32 Å, 1 N at 1.38 Å (C–N–N 108°) and 1 Cu at 1.94 to 2.01 Å", "N3 and N5": "2 C at 1.34 to 1.35 Å (118° apart) and 1 Cu at 1.96 to 2.02 Å", "N4": "2 C at 1.36 and 1.37 Å and 1 N at 1.39 Å", "N6": "2 H at 1.02 Å (109° apart) and 1 N at 1.39 Å", "H1, H2, H3, H4, H5, H6, H8 and H9": "1 C at 1.08 to 1.09 Å", "H7": "1 N at 1.02 Å, facing 1 I at 3.02 Å (N–H···I 129°)", "H10": "1 N at 1.02 Å, facing 1 I at 2.88 Å (N–H···I 169°)", "I1": "2 Cu at 2.54 and 2.60 Å (58° apart)", "I2": "2 Cu at 2.52 and 2.67 Å (116° apart)", "I3": "3 Cu (1 at 2.57, 1 at 2.67 and 1 at 2.69 Å)"}, "shortest_distances_of_other_pairs_Å": {"Cu–C": 2.88}, "lowest_mixture_of_other_formulas": [{"formula": "NH4I", "space_group": "P4/nmm", "share_of_atoms": 0.441, "formation_energy_eV_per_atom": -0.499, "structure_is_from": "the Materials Project"}, {"formula": "C", "share_of_atoms": 0.353}, {"formula": "N2", "space_group": "P4_2/mnm", "share_of_atoms": 0.103, "formation_energy_eV_per_atom": -0.047, "structure_is_from": "the Materials Project"}, {"formula": "Cu", "share_of_atoms": 0.076}, {"formula": "Cu4I5", "space_group": "I-4", "share_of_atoms": 0.026, "formation_energy_eV_per_atom": -0.215, "structure_is_from": "OQMD"}], "energy_above_that_mixture_meV_per_atom": 238}, "measured": ["The calculation began from the structure of COD 4502605 (Li et al., Crystal Growth & Design, 2010, doi:10.1021/cg901438x)."], "notes_on_the_results": {"notes": ["DFT reaches this structure both by itself and after a learned potential has taken the relaxation's first steps. No distortion of lower symmetry was looked for, except any that an order of spins or orbitals brings, so the crystal may be unstable against one.", "Its volume ends 6% smaller than in the measured structure from which it began. The calculation leaves out thermal and zero-point expansion.", "Through its 2 N and 2 I, Cu1 shares an edge with 1 Cu, and a corner with 1 Cu (Cu–I–Cu 85°). Through its 2 N and 2 I, Cu2 shares corners with 3 Cu (Cu–I–Cu 85 to 116°). Through its 3 I, Cu3 shares an edge with 1 Cu, and corners with 2 Cu (Cu–I–Cu 101 to 116°). That count leaves out C.", "The strongest bonds, judged by their lengths, form layers, and the shortest contact between those is N–H at 2.63 Å. Between atoms other than H it is C–N at 3.35 Å.", "No moments survive from a start with parallel spins.", "The band gap is indirect, from the zone-boundary point k = (0.5, 0, 0.5) to the zone-boundary point k = (0, 0.5, 0). The least direct gap lies at the zone-boundary point k = (0.5, 0, 0.5). Here k is in the reciprocal axes of the conventional cell."]}, "run_times": {"relaxation_and_ground_state": ["The learned potential PET-MAD, first guess at the structure, which DFT may not use (68 atoms): 59 s on 4 vCPUs (AMD EPYC).", "r²SCAN+rVV10 single point, 3 runs (68 atoms): from 9 s (9 k-points) to 23 s (12 k-points, spin-polarised) on 16 vCPUs (AMD EPYC), summing to 55 s.", "r²SCAN+rVV10 relaxation, 3 runs (68 atoms): from 36 s (50 k-points, 2 steps) to 52 s (12 k-points, 12 steps) on 16 vCPUs (AMD EPYC), summing to 2.1 min.", "r²SCAN+rVV10 single point with band energies, 2 runs (68 atoms, 12 k-points): 33 s (bands at 60 k-points) and 33 s (bands at 45 k-points) on 16 vCPUs (AMD EPYC).", "r²SCAN+rVV10+SOC single point with band energies (68 atoms, 9 k-points, bands at 13 k-points): 45 s on 16 vCPUs (AMD EPYC).", "Together these used 82 vCPU-minutes."]}}